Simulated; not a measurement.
{"material": "amorphous Si₀.₈Al₀.₂O₀.₇₆N₀.₇₆ on 4H-SiC", "family": "amorphous insulators on GaN and silicon carbide", "design": {"channel": "4H-SiC", "host": "Si", "guest": "Al", "share": 0.2, "nitrogen": 0.5}, "what": "one periodic stack of amorphous Si₀.₈Al₀.₂O₀.₇₆N₀.₇₆ and 4H-SiC(0001), with two interfaces", "formula": "Al10C120H24N42O42Si159", "method": "Quenched from the melt with the learned potential PET-MAD, and partly relaxed in r²SCAN with the channel's inner planes held. The barriers use this stack's line-up, HSE06 edges for the channel, and dielectric-dependent PBE0 edges for the vibrating glass. The channel is two mirrored halves, whose backs are capped with hydrogen and face each other across a gap.", "check_against_measurements": {"summary": "Barriers for holes were compared with 18 photoemission values from three groups, mostly of simple oxides on GaN. A change of insulator within one group's values was 0.63 eV off, against 1.03 eV for predicting no change, but among the metal oxides alone it was hardly better than predicting no change. Barriers for electrons failed the same check (1.6 eV off, no better than no change), and oxynitrides, the interface's own dipole and the other properties are unchecked.", "properties": {"barrier for holes": {"bar": "missed, with an error in a change of 0.63 eV, where 0.5 was allowed and predicting no change gives 1.03", "least_change_taken_as_resolved": "0.65 eV"}}, "failed": {"barrier for electrons": "an error in a change of 1.63 eV, against a bar of 0.50 and 1.60 for predicting no change"}}, "known_limit": "Against 12 measured cases on GaN and SiC, ten of this method's conduction edges were within about 0.8 eV, as often high as low. MgO's was about 3 eV too low, and that of an oxide of Al and Ti 1.5 eV too high. So a change in the barrier for electrons between insulators was no better than predicting none.", "caveats": ["By our own rule, a cell is partly crystallised if its cations' strongest Bragg peak is over half a perfect crystal's. Glassy ones have 0.15 to 0.4 of it, and some lie between.", "The hybrid's gaps of these glasses can miss those of real films by about 2 eV either way. Silica's is 9.9 eV against a measured 8.9 (Afanas'ev and Stesmans, 2000), and MgO's barriers on GaN are 2.3 eV for holes and 0.1 for electrons, against a measured 1.2 and 2.8 (Supardan and colleagues, 2019)."], "against_photoemission": "This very pair wasn't compared. In the check's SiO₂ on 4H-SiC, the insulator's conduction edge over the channel's valence edge is 0.13 eV above one group's measured value, and the barrier for holes is 0.88 eV above one group's measured value. Nitrogen moves the valence edge, and this design may miss by another amount.", "quench_ps": 13.8, "partly_crystallised": false, "strongest_bragg_peak_of_the_cations": 0.225, "barriers_ev": {"electrons": 2.059, "holes": 0.915}, "r2scan_gap_at_one_k_point_ev": 2.17, "largest_force_left_ev_angstrom": 0.054, "structure_from_learned_potential": {"lattice_angstrom": [[9.228, 5.328, 0.0], [-9.228, 5.328, 0.0], [0.0, 0.0, 46.82]], "sites_fractional": [["Si", 0.9995, 0.5018, 0.5855], ["Si", 0.1717, 0.838, 0.5863], ["Si", 0.0059, 0.0092, 0.5847], ["Si", 0.171, 0.3383, 0.5832], ["Si", 0.3351, 0.6706, 0.5852], ["Si", 0.3447, 0.1672, 0.5858], ["Si", 0.4938, 0.5002, 0.5877], ["Si", 0.6726, 0.8358, 0.586], ["Si", 0.5125, 0.0042, 0.5846], ["Si", 0.6677, 0.3334, 0.5857], ["Si", 0.832, 0.6713, 0.587], ["Si", 0.8375, 0.1709, 0.5835], ["C", 0.1663, 0.6688, 0.5726], ["C", 0.34, 0.0001, 0.5719], ["C", 0.1756, 0.1713, 0.5723], ["C", 0.3341, 0.5034, 0.5712], ["C", 0.5054, 0.8347, 0.5722], ["C", 0.5034, 0.3383, 0.5728], ["C", 0.6648, 0.6662, 0.5732], ["C", 0.837, 0.0035, 0.5714], ["C", 0.673, 0.1718, 0.5701], ["C", 0.8342, 0.5047, 0.573], ["C", 0.0021, 0.8378, 0.5735], ["C", 0.0034, 0.3369, 0.5713], ["Si", 0.1663, 0.667, 0.5319], ["Si", 0.3345, 0.9998, 0.5317], ["Si", 0.1687, 0.1674, 0.5315], ["Si", 0.3337, 0.5005, 0.5312], ["Si", 0.5011, 0.8335, 0.5317], ["Si", 0.5007, 0.3345, 0.5321], ["Si", 0.6657, 0.6661, 0.5322], ["Si", 0.8333, 0.0003, 0.5312], ["Si", 0.6677, 0.1675, 0.5308], ["Si", 0.8331, 0.501, 0.5321], ["Si", 0.0001, 0.8339, 0.5321], ["Si", 0.0002, 0.334, 0.531], ["C", 0.1667, 0.5, 0.5182], ["C", 0.3333, 0.8333, 0.5182], ["C", 0.1667, 1.0, 0.5182], ["C", 0.3333, 0.3333, 0.5182], ["C", 0.5, 0.6667, 0.5182], ["C", 0.5, 0.1667, 0.5182], ["C", 0.6667, 0.5, 0.5182], ["C", 0.8333, 0.8333, 0.5182], ["C", 0.6667, 1.0, 0.5182], ["C", 0.8333, 0.3333, 0.5182], ["C", 0.0, 0.6667, 0.5182], ["C", 0.0, 0.1667, 0.5182], ["Si", 0.1667, 0.5, 0.4778], ["Si", 0.3333, 0.8333, 0.4778], ["Si", 0.1667, 1.0, 0.4778], ["Si", 0.3333, 0.3333, 0.4778], ["Si", 0.5, 0.6667, 0.4778], ["Si", 0.5, 0.1667, 0.4778], ["Si", 0.6667, 0.5, 0.4778], ["Si", 0.8333, 0.8333, 0.4778], ["Si", 0.6667, 1.0, 0.4778], ["Si", 0.8333, 0.3333, 0.4778], ["Si", 0.0, 0.6667, 0.4778], ["Si", 0.0, 0.1667, 0.4778], ["C", 0.1667, 0.6667, 0.4643], ["C", 0.3333, 0.0, 0.4643], ["C", 0.1667, 0.1667, 0.4643], ["C", 0.3333, 0.5, 0.4643], ["C", 0.5, 0.8333, 0.4643], ["C", 0.5, 0.3333, 0.4643], ["C", 0.6667, 0.6667, 0.4643], ["C", 0.8333, 0.0, 0.4643], ["C", 0.6667, 0.1667, 0.4643], ["C", 0.8333, 0.5, 0.4643], ["C", 0.0, 0.8333, 0.4643], ["C", 0.0, 0.3333, 0.4643], ["Si", 0.1667, 0.6667, 0.424], ["Si", 0.3333, 0.0, 0.424], ["Si", 0.1667, 0.1667, 0.424], ["Si", 0.3333, 0.5, 0.424], ["Si", 0.5, 0.8333, 0.424], ["Si", 0.5, 0.3333, 0.424], ["Si", 0.6667, 0.6667, 0.424], ["Si", 0.8333, 0.0, 0.424], ["Si", 0.6667, 0.1667, 0.424], ["Si", 0.8333, 0.5, 0.424], ["Si", 0.0, 0.8333, 0.424], ["Si", 0.0, 0.3333, 0.424], ["C", 1.0, 0.5, 0.4106], ["C", 0.1667, 0.8333, 0.4106], ["C", 0.0, 0.0, 0.4106], ["C", 0.1667, 0.3333, 0.4106], ["C", 0.3333, 0.6667, 0.4106], ["C", 0.3333, 0.1667, 0.4106], ["C", 0.5, 0.5, 0.4106], ["C", 0.6667, 0.8333, 0.4106], ["C", 0.5, 1.0, 0.4106], ["C", 0.6667, 0.3333, 0.4106], ["C", 0.8333, 0.6667, 0.4106], ["C", 0.8333, 0.1667, 0.4106], ["Si", 1.0, 0.5, 0.3702], ["Si", 0.1667, 0.8333, 0.3702], ["Si", 0.0, 0.0, 0.3702], ["Si", 0.1667, 0.3333, 0.3702], ["Si", 0.3333, 0.6667, 0.3702], ["Si", 0.3333, 0.1667, 0.3702], ["Si", 0.5, 0.5, 0.3702], ["Si", 0.6667, 0.8333, 0.3702], ["Si", 0.5, 1.0, 0.3702], ["Si", 0.6667, 0.3333, 0.3702], ["Si", 0.8333, 0.6667, 0.3702], ["Si", 0.8333, 0.1667, 0.3702], ["C", 0.1667, 0.6667, 0.3567], ["C", 0.3333, 0.0, 0.3567], ["C", 0.1667, 0.1667, 0.3567], ["C", 0.3333, 0.5, 0.3567], ["C", 0.5, 0.8333, 0.3567], ["C", 0.5, 0.3333, 0.3567], ["C", 0.6667, 0.6667, 0.3567], ["C", 0.8333, 0.0, 0.3567], ["C", 0.6667, 0.1667, 0.3567], ["C", 0.8333, 0.5, 0.3567], ["C", 0.0, 0.8333, 0.3567], ["C", 0.0, 0.3333, 0.3567], ["H", 0.1667, 0.6667, 0.3339], ["H", 0.3333, 0.0, 0.3339], ["H", 0.1667, 0.1667, 0.3339], ["H", 0.3333, 0.5, 0.3339], ["H", 0.5, 0.8333, 0.3339], ["H", 0.5, 0.3333, 0.3339], ["H", 0.6667, 0.6667, 0.3339], ["H", 0.8333, 0.0, 0.3339], ["H", 0.6667, 0.1667, 0.3339], ["H", 0.8333, 0.5, 0.3339], ["H", 0.0, 0.8333, 0.3339], ["H", 0.0, 0.3333, 0.3339], ["Si", 0.0051, 0.511, 0.9994], ["Si", 0.1709, 0.8376, 0.0014], ["Si", 0.0052, 0.0032, 0.0011], ["Si", 0.168, 0.3376, 0.0022], ["Si", 0.3334, 0.6654, 0.0016], ["Si", 0.3369, 0.1682, 0.9985], ["Si", 0.4959, 0.4984, 0.9983], ["Si", 0.6694, 0.841, 0.0], ["Si", 0.4996, 0.9949, 0.9999], ["Si", 0.6671, 0.3362, 0.9984], ["Si", 0.8336, 0.6736, 0.9999], ["Si", 0.8414, 0.172, 0.0], ["C", 0.1704, 0.6719, 0.0147], ["C", 0.3375, 0.0046, 0.0135], ["C", 0.1709, 0.17, 0.0132], ["C", 0.3357, 0.5007, 0.0143], ["C", 0.5014, 0.8325, 0.0143], ["C", 0.501, 0.335, 0.0123], ["C", 0.6646, 0.6682, 0.012], ["C", 0.8386, 0.0041, 0.0142], ["C", 0.6688, 0.168, 0.0115], ["C", 0.8332, 0.5039, 0.0122], ["C", 0.0014, 0.8352, 0.0138], ["C", 0.0032, 0.3411, 0.0138], ["Si", 0.1672, 0.6675, 0.0543], ["Si", 0.3344, 0.0012, 0.0538], ["Si", 0.1675, 0.167, 0.0539], ["Si", 0.3342, 0.5002, 0.0543], ["Si", 0.5003, 0.8332, 0.0542], ["Si", 0.5, 0.3335, 0.0532], ["Si", 0.6658, 0.6665, 0.0533], ["Si", 0.8343, 0.0007, 0.0541], ["Si", 0.6669, 0.167, 0.053], ["Si", 0.8331, 0.5007, 0.0533], ["Si", 0.9998, 0.8332, 0.0541], ["Si", 0.0005, 0.335, 0.054], ["C", 0.1667, 0.5, 0.0671], ["C", 0.3333, 0.8333, 0.0671], ["C", 0.1667, 1.0, 0.0671], ["C", 0.3333, 0.3333, 0.0671], ["C", 0.5, 0.6667, 0.0671], ["C", 0.5, 0.1667, 0.0671], ["C", 0.6667, 0.5, 0.0671], ["C", 0.8333, 0.8333, 0.0671], ["C", 0.6667, 1.0, 0.0671], ["C", 0.8333, 0.3333, 0.0671], ["C", 0.0, 0.6667, 0.0671], ["C", 0.0, 0.1667, 0.0671], ["Si", 0.1667, 0.5, 0.1076], ["Si", 0.3333, 0.8333, 0.1076], ["Si", 0.1667, 1.0, 0.1076], ["Si", 0.3333, 0.3333, 0.1076], ["Si", 0.5, 0.6667, 0.1076], ["Si", 0.5, 0.1667, 0.1076], ["Si", 0.6667, 0.5, 0.1076], ["Si", 0.8333, 0.8333, 0.1076], ["Si", 0.6667, 1.0, 0.1076], ["Si", 0.8333, 0.3333, 0.1076], ["Si", 0.0, 0.6667, 0.1076], ["Si", 0.0, 0.1667, 0.1076], ["C", 0.1667, 0.6667, 0.121], ["C", 0.3333, 0.0, 0.121], ["C", 0.1667, 0.1667, 0.121], ["C", 0.3333, 0.5, 0.121], ["C", 0.5, 0.8333, 0.121], ["C", 0.5, 0.3333, 0.121], ["C", 0.6667, 0.6667, 0.121], ["C", 0.8333, 0.0, 0.121], ["C", 0.6667, 0.1667, 0.121], ["C", 0.8333, 0.5, 0.121], ["C", 0.0, 0.8333, 0.121], ["C", 0.0, 0.3333, 0.121], ["Si", 0.1667, 0.6667, 0.1613], ["Si", 0.3333, 0.0, 0.1613], ["Si", 0.1667, 0.1667, 0.1613], ["Si", 0.3333, 0.5, 0.1613], ["Si", 0.5, 0.8333, 0.1613], ["Si", 0.5, 0.3333, 0.1613], ["Si", 0.6667, 0.6667, 0.1613], ["Si", 0.8333, 0.0, 0.1613], ["Si", 0.6667, 0.1667, 0.1613], ["Si", 0.8333, 0.5, 0.1613], ["Si", 0.0, 0.8333, 0.1613], ["Si", 0.0, 0.3333, 0.1613], ["C", 1.0, 0.5, 0.1747], ["C", 0.1667, 0.8333, 0.1747], ["C", 0.0, 0.0, 0.1747], ["C", 0.1667, 0.3333, 0.1747], ["C", 0.3333, 0.6667, 0.1747], ["C", 0.3333, 0.1667, 0.1747], ["C", 0.5, 0.5, 0.1747], ["C", 0.6667, 0.8333, 0.1747], ["C", 0.5, 1.0, 0.1747], ["C", 0.6667, 0.3333, 0.1747], ["C", 0.8333, 0.6667, 0.1747], ["C", 0.8333, 0.1667, 0.1747], ["Si", 1.0, 0.5, 0.2151], ["Si", 0.1667, 0.8333, 0.2151], ["Si", 0.0, 0.0, 0.2151], ["Si", 0.1667, 0.3333, 0.2151], ["Si", 0.3333, 0.6667, 0.2151], ["Si", 0.3333, 0.1667, 0.2151], ["Si", 0.5, 0.5, 0.2151], ["Si", 0.6667, 0.8333, 0.2151], ["Si", 0.5, 1.0, 0.2151], ["Si", 0.6667, 0.3333, 0.2151], ["Si", 0.8333, 0.6667, 0.2151], ["Si", 0.8333, 0.1667, 0.2151], ["C", 0.1667, 0.6667, 0.2286], ["C", 0.3333, 0.0, 0.2286], ["C", 0.1667, 0.1667, 0.2286], ["C", 0.3333, 0.5, 0.2286], ["C", 0.5, 0.8333, 0.2286], ["C", 0.5, 0.3333, 0.2286], ["C", 0.6667, 0.6667, 0.2286], ["C", 0.8333, 0.0, 0.2286], ["C", 0.6667, 0.1667, 0.2286], ["C", 0.8333, 0.5, 0.2286], ["C", 0.0, 0.8333, 0.2286], ["C", 0.0, 0.3333, 0.2286], ["H", 0.1667, 0.6667, 0.2514], ["H", 0.3333, 0.0, 0.2514], ["H", 0.1667, 0.1667, 0.2514], ["H", 0.3333, 0.5, 0.2514], ["H", 0.5, 0.8333, 0.2514], ["H", 0.5, 0.3333, 0.2514], ["H", 0.6667, 0.6667, 0.2514], ["H", 0.8333, 0.0, 0.2514], ["H", 0.6667, 0.1667, 0.2514], ["H", 0.8333, 0.5, 0.2514], ["H", 0.0, 0.8333, 0.2514], ["H", 0.0, 0.3333, 0.2514], ["O", 0.8303, 0.4018, 0.9158], ["N", 0.0148, 0.5479, 0.9636], ["N", 0.6339, 0.4623, 0.8072], ["N", 0.0574, 0.2023, 0.9114], ["N", 0.5525, 0.0249, 0.6202], ["N", 0.0467, 0.1755, 0.6699], ["O", 0.0098, 0.0224, 0.8625], ["Al", 0.8037, 0.5166, 0.8274], ["Si", 0.3499, 0.6743, 0.9022], ["N", 0.3898, 0.3297, 0.7087], ["Si", 0.183, 0.6877, 0.9515], ["O", 0.169, 0.3395, 0.9657], ["Al", 0.8548, 0.5295, 0.9448], ["O", 0.1706, 0.9, 0.8323], ["N", 0.5469, 0.9588, 0.719], ["N", 0.8515, 0.1779, 0.6235], ["Al", 0.206, 0.2842, 0.7862], ["O", 0.3975, 0.1125, 0.7216], ["O", 0.3531, 0.8651, 0.8594], ["Si", 0.5203, 0.5977, 0.8576], ["Si", 0.1893, 0.764, 0.8436], ["Al", 0.0523, 0.2304, 0.7092], ["Si", 0.1691, 0.6079, 0.6877], ["Si", 0.6212, 0.6468, 0.7457], ["N", 0.6988, 0.8583, 0.6233], ["O", 0.8703, 0.1815, 0.966], ["O", 0.6408, 0.9062, 0.8674], ["Si", 0.4498, 0.9447, 0.7859], ["O", 0.9456, 0.6504, 0.9145], ["O", 0.3059, 0.9624, 0.7877], ["N", 0.6681, 0.3086, 0.6219], ["O", 0.1559, 0.7293, 0.6698], ["N", 0.8946, 0.8606, 0.6722], ["O", 0.1737, 0.8429, 0.6207], ["Si", 0.607, 0.4572, 0.8837], ["Si", 0.9314, 0.5198, 0.8879], ["Al", 0.0125, 0.181, 0.948], ["Si", 0.6943, 0.647, 0.8056], ["Al", 0.6719, 0.8132, 0.8957], ["N", 0.4817, 0.4168, 0.8567], ["N", 0.5113, 0.788, 0.9179], ["O", 0.8315, 0.6957, 0.9632], ["Si", 0.3825, 0.4639, 0.7285], ["N", 0.6778, 0.7441, 0.7766], ["N", 0.0592, 0.6917, 0.8697], ["Si", 0.435, 0.7763, 0.7313], ["Si", 0.7586, 0.7645, 0.6963], ["N", 0.2721, 0.491, 0.9135], ["Si", 0.8406, 0.3267, 0.7029], ["N", 0.4582, 0.4697, 0.9606], ["N", 0.8415, 0.8917, 0.9152], ["O", 0.4583, 0.4954, 0.6219], ["O", 0.7479, 0.6609, 0.7233], ["Si", 0.2506, 0.0409, 0.8116], ["Si", 0.4966, 0.1442, 0.639], ["Al", 0.3162, 0.5148, 0.6379], ["N", 0.196, 0.3957, 0.7356], ["N", 0.1439, 0.9516, 0.9126], ["N", 0.3064, 0.6365, 0.9653], ["O", 0.6482, 0.6731, 0.6695], ["Si", 0.8361, 0.8558, 0.9492], ["N", 0.3369, 0.1623, 0.9601], ["N", 0.1587, 0.3244, 0.8574], ["O", 0.9731, 0.4728, 0.6205], ["Si", 0.5528, 0.7781, 0.7951], ["O", 0.3964, 0.9896, 0.6589], ["Si", 0.5113, 0.2738, 0.6998], ["N", 0.8555, 0.1819, 0.7144], ["N", 0.1826, 0.8446, 0.9647], ["O", 0.3267, 0.6601, 0.6194], ["Si", 0.4916, 0.8458, 0.8502], ["N", 0.691, 0.8676, 0.9636], ["Si", 0.7159, 0.0159, 0.7039], ["O", 0.0674, 0.5413, 0.7662], ["Si", 0.3114, 0.4907, 0.9488], ["Si", 0.7699, 0.7713, 0.6443], ["Si", 0.061, 0.5041, 0.8], ["O", 0.2701, 0.2038, 0.7614], ["N", 0.4421, 0.7951, 0.7684], ["O", 0.027, 0.4371, 0.8846], ["N", 0.6587, 0.3545, 0.9611], ["O", 0.0132, 0.0454, 0.6193], ["O", 0.6552, 0.0834, 0.9252], ["Si", 0.5504, 0.1084, 0.7335], ["Si", 0.1108, 0.783, 0.9017], ["O", 0.9052, 0.4466, 0.814], ["Si", 0.2701, 0.1676, 0.7282], ["O", 0.406, 0.1853, 0.8209], ["O", 0.8518, 0.6985, 0.8194], ["O", 0.24, 0.5254, 0.6704], ["N", 0.4915, 0.654, 0.7237], ["Si", 0.4694, 0.3604, 0.822], ["N", 0.6366, 0.6318, 0.8855], ["N", 0.1406, 0.1225, 0.811], ["O", 0.3711, 0.1566, 0.6198], ["O", 0.5571, 0.0949, 0.7677], ["O", 0.8208, 0.6867, 0.6221], ["N", 0.1902, 0.6293, 0.8225], ["O", 0.3511, 0.4092, 0.8097], ["O", 0.7723, 0.4724, 0.868], ["N", 0.0129, 0.476, 0.708], ["Si", 0.684, 0.0033, 0.6352], ["N", 0.2255, 0.7261, 0.9161], ["O", 0.52, 0.2526, 0.6668], ["O", 0.4922, 0.96, 0.9659], ["N", 0.5717, 0.6802, 0.8243], ["O", 0.4996, 0.4786, 0.7542], ["N", 0.1011, 0.0796, 0.715], ["O", 0.6945, 0.011, 0.6693], ["Al", 0.0157, 0.0193, 0.8993], ["Si", 0.1226, 0.3562, 0.8923], ["Si", 0.2266, 0.8856, 0.6538], ["Si", 0.0199, 0.1855, 0.6355], ["Al", 0.244, 0.4869, 0.833], ["Si", 0.4897, 0.3329, 0.9461], ["O", 0.1723, 0.9913, 0.6661], ["N", 0.39, 0.65, 0.8643], ["Si", 0.0528, 0.0203, 0.68], ["Si", 0.1327, 0.5219, 0.7366], ["O", 0.1144, 0.3807, 0.8008], ["O", 0.8285, 0.3371, 0.6683], ["Si", 0.1002, 0.1591, 0.8433], ["O", 0.7516, 0.8927, 0.7139], ["O", 0.159, 0.3373, 0.6202], ["N", 0.0151, 0.0012, 0.9629], ["N", 0.5482, 0.3351, 0.9118], ["Al", 0.6673, 0.2509, 0.9256], ["Si", 0.1868, 0.9937, 0.9477], ["N", 0.5288, 0.9053, 0.8149], ["Si", 0.5858, 0.927, 0.9417], ["N", 0.2579, 0.6831, 0.7201], ["N", 0.6616, 0.2761, 0.7164], ["Si", 0.8276, 0.3363, 0.6344]]}, "structure_after_r2scan": {"lattice_angstrom": [[9.228, 5.328, 0.0], [-9.228, 5.328, 0.0], [0.0, 0.0, 46.82]], "sites_fractional": [["Si", 0.9953, 0.4981, 0.5856], ["Si", 0.168, 0.8348, 0.586], ["Si", 0.0021, 0.0061, 0.5846], ["Si", 0.1667, 0.3346, 0.5833], ["Si", 0.3312, 0.6672, 0.5851], ["Si", 0.3404, 0.1644, 0.5855], ["Si", 0.4895, 0.4967, 0.5875], ["Si", 0.6686, 0.8326, 0.5856], ["Si", 0.5075, 0.0007, 0.5846], ["Si", 0.6637, 0.3304, 0.5857], ["Si", 0.8286, 0.6685, 0.5867], ["Si", 0.8329, 0.167, 0.5834], ["C", 0.1626, 0.6657, 0.5726], ["C", 0.3359, 0.9974, 0.5717], ["C", 0.1722, 0.1687, 0.5722], ["C", 0.33, 0.5001, 0.5711], ["C", 0.5015, 0.8318, 0.572], ["C", 0.4998, 0.3356, 0.5726], ["C", 0.6615, 0.6633, 0.573], ["C", 0.8334, 0.0005, 0.5712], ["C", 0.6689, 0.1688, 0.5701], ["C", 0.8311, 0.5022, 0.573], ["C", 0.9991, 0.8354, 0.5734], ["C", 0.9997, 0.3337, 0.5714], ["Si", 0.1655, 0.6663, 0.532], ["Si", 0.334, 0.9993, 0.5317], ["Si", 0.1685, 0.1671, 0.5316], ["Si", 0.3329, 0.4998, 0.5313], ["Si", 0.5004, 0.833, 0.5317], ["Si", 0.5002, 0.3342, 0.5321], ["Si", 0.665, 0.6654, 0.5322], ["Si", 0.8328, 0.9999, 0.5312], ["Si", 0.6672, 0.1671, 0.5309], ["Si", 0.8326, 0.5006, 0.5321], ["Si", 0.9996, 0.8335, 0.5322], ["Si", 0.9998, 0.3336, 0.5311], ["C", 0.1667, 0.5, 0.5182], ["C", 0.3333, 0.8333, 0.5182], ["C", 0.1667, 1.0, 0.5182], ["C", 0.3333, 0.3333, 0.5182], ["C", 0.5, 0.6667, 0.5182], ["C", 0.5, 0.1667, 0.5182], ["C", 0.6667, 0.5, 0.5182], ["C", 0.8333, 0.8333, 0.5182], ["C", 0.6667, 1.0, 0.5182], ["C", 0.8333, 0.3333, 0.5182], ["C", 0.0, 0.6667, 0.5182], ["C", 0.0, 0.1667, 0.5182], ["Si", 0.1667, 0.5, 0.4778], ["Si", 0.3333, 0.8333, 0.4778], ["Si", 0.1667, 1.0, 0.4778], ["Si", 0.3333, 0.3333, 0.4778], ["Si", 0.5, 0.6667, 0.4778], ["Si", 0.5, 0.1667, 0.4778], ["Si", 0.6667, 0.5, 0.4778], ["Si", 0.8333, 0.8333, 0.4778], ["Si", 0.6667, 1.0, 0.4778], ["Si", 0.8333, 0.3333, 0.4778], ["Si", 0.0, 0.6667, 0.4778], ["Si", 0.0, 0.1667, 0.4778], ["C", 0.1667, 0.6667, 0.4643], ["C", 0.3333, 0.0, 0.4643], ["C", 0.1667, 0.1667, 0.4643], ["C", 0.3333, 0.5, 0.4643], ["C", 0.5, 0.8333, 0.4643], ["C", 0.5, 0.3333, 0.4643], ["C", 0.6667, 0.6667, 0.4643], ["C", 0.8333, 0.0, 0.4643], ["C", 0.6667, 0.1667, 0.4643], ["C", 0.8333, 0.5, 0.4643], ["C", 0.0, 0.8333, 0.4643], ["C", 0.0, 0.3333, 0.4643], ["Si", 0.1667, 0.6667, 0.424], ["Si", 0.3333, 0.0, 0.424], ["Si", 0.1667, 0.1667, 0.424], ["Si", 0.3333, 0.5, 0.424], ["Si", 0.5, 0.8333, 0.424], ["Si", 0.5, 0.3333, 0.424], ["Si", 0.6667, 0.6667, 0.424], ["Si", 0.8333, 0.0, 0.424], ["Si", 0.6667, 0.1667, 0.424], ["Si", 0.8333, 0.5, 0.424], ["Si", 0.0, 0.8333, 0.424], ["Si", 0.0, 0.3333, 0.424], ["C", 1.0, 0.5, 0.4106], ["C", 0.1667, 0.8333, 0.4106], ["C", 0.0, 0.0, 0.4106], ["C", 0.1667, 0.3333, 0.4106], ["C", 0.3333, 0.6667, 0.4106], ["C", 0.3333, 0.1667, 0.4106], ["C", 0.5, 0.5, 0.4106], ["C", 0.6667, 0.8333, 0.4106], ["C", 0.5, 1.0, 0.4106], ["C", 0.6667, 0.3333, 0.4106], ["C", 0.8333, 0.6667, 0.4106], ["C", 0.8333, 0.1667, 0.4106], ["Si", 1.0, 0.5, 0.3702], ["Si", 0.1667, 0.8333, 0.3702], ["Si", 0.0, 0.0, 0.3702], ["Si", 0.1667, 0.3333, 0.3702], ["Si", 0.3333, 0.6667, 0.3702], ["Si", 0.3333, 0.1667, 0.3702], ["Si", 0.5, 0.5, 0.3702], ["Si", 0.6667, 0.8333, 0.3702], ["Si", 0.5, 1.0, 0.3702], ["Si", 0.6667, 0.3333, 0.3702], ["Si", 0.8333, 0.6667, 0.3702], ["Si", 0.8333, 0.1667, 0.3702], ["C", 0.1667, 0.6667, 0.3567], ["C", 0.3333, 0.0, 0.3567], ["C", 0.1667, 0.1667, 0.3567], ["C", 0.3333, 0.5, 0.3567], ["C", 0.5, 0.8333, 0.3567], ["C", 0.5, 0.3333, 0.3567], ["C", 0.6667, 0.6667, 0.3567], ["C", 0.8333, 0.0, 0.3567], ["C", 0.6667, 0.1667, 0.3567], ["C", 0.8333, 0.5, 0.3567], ["C", 0.0, 0.8333, 0.3567], ["C", 0.0, 0.3333, 0.3567], ["H", 0.1667, 0.6667, 0.3339], ["H", 0.3333, 0.0, 0.3339], ["H", 0.1667, 0.1667, 0.3339], ["H", 0.3333, 0.5, 0.3339], ["H", 0.5, 0.8333, 0.3339], ["H", 0.5, 0.3333, 0.3339], ["H", 0.6667, 0.6667, 0.3339], ["H", 0.8333, 0.0, 0.3339], ["H", 0.6667, 0.1667, 0.3339], ["H", 0.8333, 0.5, 0.3339], ["H", 0.0, 0.8333, 0.3339], ["H", 0.0, 0.3333, 0.3339], ["Si", 0.0016, 0.5058, 0.9994], ["Si", 0.1682, 0.8326, 0.0013], ["Si", 0.0017, 0.9983, 0.001], ["Si", 0.1651, 0.333, 0.0022], ["Si", 0.3302, 0.6606, 0.0014], ["Si", 0.3333, 0.1631, 0.9984], ["Si", 0.4935, 0.4942, 0.9982], ["Si", 0.6665, 0.8369, 0.0], ["Si", 0.4973, 0.9904, 0.9997], ["Si", 0.6641, 0.3317, 0.9984], ["Si", 0.831, 0.6693, 1.0], ["Si", 0.8385, 0.1677, 0.9999], ["C", 0.1677, 0.6674, 0.0147], ["C", 0.3351, 0.0003, 0.0133], ["C", 0.1678, 0.1659, 0.0131], ["C", 0.3333, 0.4966, 0.0142], ["C", 0.4984, 0.8284, 0.0142], ["C", 0.4982, 0.3309, 0.0124], ["C", 0.6624, 0.6646, 0.012], ["C", 0.8357, 0.0002, 0.0141], ["C", 0.6663, 0.1641, 0.0114], ["C", 0.8303, 0.4998, 0.0123], ["C", 0.9993, 0.8314, 0.0138], ["C", 0.0007, 0.337, 0.0137], ["Si", 0.1669, 0.6669, 0.0542], ["Si", 0.3342, 0.0005, 0.0537], ["Si", 0.167, 0.1663, 0.0538], ["Si", 0.3338, 0.4996, 0.0542], ["Si", 0.4997, 0.8323, 0.054], ["Si", 0.4994, 0.3327, 0.0532], ["Si", 0.6652, 0.6658, 0.0532], ["Si", 0.8339, 0.0001, 0.0539], ["Si", 0.6665, 0.1662, 0.0529], ["Si", 0.8326, 0.5, 0.0533], ["Si", 0.9994, 0.8326, 0.054], ["Si", 0.0001, 0.3344, 0.0539], ["C", 0.1667, 0.5, 0.0671], ["C", 0.3333, 0.8333, 0.0671], ["C", 0.1667, 1.0, 0.0671], ["C", 0.3333, 0.3333, 0.0671], ["C", 0.5, 0.6667, 0.0671], ["C", 0.5, 0.1667, 0.0671], ["C", 0.6667, 0.5, 0.0671], ["C", 0.8333, 0.8333, 0.0671], ["C", 0.6667, 1.0, 0.0671], ["C", 0.8333, 0.3333, 0.0671], ["C", 0.0, 0.6667, 0.0671], ["C", 0.0, 0.1667, 0.0671], ["Si", 0.1667, 0.5, 0.1076], ["Si", 0.3333, 0.8333, 0.1076], ["Si", 0.1667, 1.0, 0.1076], ["Si", 0.3333, 0.3333, 0.1076], ["Si", 0.5, 0.6667, 0.1076], ["Si", 0.5, 0.1667, 0.1076], ["Si", 0.6667, 0.5, 0.1076], ["Si", 0.8333, 0.8333, 0.1076], ["Si", 0.6667, 1.0, 0.1076], ["Si", 0.8333, 0.3333, 0.1076], ["Si", 0.0, 0.6667, 0.1076], ["Si", 0.0, 0.1667, 0.1076], ["C", 0.1667, 0.6667, 0.121], ["C", 0.3333, 0.0, 0.121], ["C", 0.1667, 0.1667, 0.121], ["C", 0.3333, 0.5, 0.121], ["C", 0.5, 0.8333, 0.121], ["C", 0.5, 0.3333, 0.121], ["C", 0.6667, 0.6667, 0.121], ["C", 0.8333, 0.0, 0.121], ["C", 0.6667, 0.1667, 0.121], ["C", 0.8333, 0.5, 0.121], ["C", 0.0, 0.8333, 0.121], ["C", 0.0, 0.3333, 0.121], ["Si", 0.1667, 0.6667, 0.1613], ["Si", 0.3333, 0.0, 0.1613], ["Si", 0.1667, 0.1667, 0.1613], ["Si", 0.3333, 0.5, 0.1613], ["Si", 0.5, 0.8333, 0.1613], ["Si", 0.5, 0.3333, 0.1613], ["Si", 0.6667, 0.6667, 0.1613], ["Si", 0.8333, 0.0, 0.1613], ["Si", 0.6667, 0.1667, 0.1613], ["Si", 0.8333, 0.5, 0.1613], ["Si", 0.0, 0.8333, 0.1613], ["Si", 0.0, 0.3333, 0.1613], ["C", 1.0, 0.5, 0.1747], ["C", 0.1667, 0.8333, 0.1747], ["C", 0.0, 0.0, 0.1747], ["C", 0.1667, 0.3333, 0.1747], ["C", 0.3333, 0.6667, 0.1747], ["C", 0.3333, 0.1667, 0.1747], ["C", 0.5, 0.5, 0.1747], ["C", 0.6667, 0.8333, 0.1747], ["C", 0.5, 1.0, 0.1747], ["C", 0.6667, 0.3333, 0.1747], ["C", 0.8333, 0.6667, 0.1747], ["C", 0.8333, 0.1667, 0.1747], ["Si", 1.0, 0.5, 0.2151], ["Si", 0.1667, 0.8333, 0.2151], ["Si", 0.0, 0.0, 0.2151], ["Si", 0.1667, 0.3333, 0.2151], ["Si", 0.3333, 0.6667, 0.2151], ["Si", 0.3333, 0.1667, 0.2151], ["Si", 0.5, 0.5, 0.2151], ["Si", 0.6667, 0.8333, 0.2151], ["Si", 0.5, 1.0, 0.2151], ["Si", 0.6667, 0.3333, 0.2151], ["Si", 0.8333, 0.6667, 0.2151], ["Si", 0.8333, 0.1667, 0.2151], ["C", 0.1667, 0.6667, 0.2286], ["C", 0.3333, 0.0, 0.2286], ["C", 0.1667, 0.1667, 0.2286], ["C", 0.3333, 0.5, 0.2286], ["C", 0.5, 0.8333, 0.2286], ["C", 0.5, 0.3333, 0.2286], ["C", 0.6667, 0.6667, 0.2286], ["C", 0.8333, 0.0, 0.2286], ["C", 0.6667, 0.1667, 0.2286], ["C", 0.8333, 0.5, 0.2286], ["C", 0.0, 0.8333, 0.2286], ["C", 0.0, 0.3333, 0.2286], ["H", 0.1667, 0.6667, 0.2514], ["H", 0.3333, 0.0, 0.2514], ["H", 0.1667, 0.1667, 0.2514], ["H", 0.3333, 0.5, 0.2514], ["H", 0.5, 0.8333, 0.2514], ["H", 0.5, 0.3333, 0.2514], ["H", 0.6667, 0.6667, 0.2514], ["H", 0.8333, 0.0, 0.2514], ["H", 0.6667, 0.1667, 0.2514], ["H", 0.8333, 0.5, 0.2514], ["H", 0.0, 0.8333, 0.2514], ["H", 0.0, 0.3333, 0.2514], ["O", 0.8227, 0.3867, 0.9158], ["N", 0.0088, 0.5405, 0.9637], ["N", 0.6209, 0.4406, 0.8064], ["N", 0.0504, 0.1878, 0.9116], ["N", 0.5446, 0.0188, 0.6204], ["N", 0.0356, 0.1653, 0.6699], ["O", 0.9987, 0.0037, 0.863], ["Al", 0.7905, 0.4946, 0.8267], ["Si", 0.3415, 0.6605, 0.902], ["N", 0.3734, 0.3115, 0.7082], ["Si", 0.1767, 0.6784, 0.9514], ["O", 0.1648, 0.3316, 0.9656], ["Al", 0.8475, 0.5154, 0.9445], ["O", 0.1611, 0.8792, 0.8327], ["N", 0.5339, 0.9451, 0.719], ["N", 0.8443, 0.1719, 0.6236], ["Al", 0.1933, 0.2613, 0.7876], ["O", 0.384, 0.0971, 0.7219], ["O", 0.3422, 0.8433, 0.8594], ["Si", 0.511, 0.58, 0.8575], ["Si", 0.1786, 0.7422, 0.8436], ["Al", 0.0388, 0.2157, 0.7094], ["Si", 0.1568, 0.6008, 0.6877], ["Si", 0.6061, 0.6284, 0.7447], ["N", 0.6922, 0.8533, 0.623], ["O", 0.8672, 0.1751, 0.9659], ["O", 0.631, 0.8862, 0.867], ["Si", 0.4379, 0.926, 0.786], ["O", 0.9356, 0.6352, 0.9143], ["O", 0.2935, 0.943, 0.7877], ["N", 0.6616, 0.3031, 0.6218], ["O", 0.1459, 0.7247, 0.6701], ["N", 0.883, 0.85, 0.6718], ["O", 0.1694, 0.8369, 0.6204], ["Si", 0.5989, 0.442, 0.8835], ["Si", 0.9219, 0.5037, 0.8878], ["Al", 0.0085, 0.1723, 0.9482], ["Si", 0.6808, 0.6252, 0.8049], ["Al", 0.6631, 0.7965, 0.8957], ["N", 0.4742, 0.3995, 0.8565], ["N", 0.503, 0.7757, 0.9178], ["O", 0.8266, 0.6892, 0.9634], ["Si", 0.3663, 0.4472, 0.7276], ["N", 0.6625, 0.7216, 0.776], ["N", 0.0489, 0.673, 0.8697], ["Si", 0.4224, 0.7613, 0.731], ["Si", 0.7459, 0.7517, 0.6956], ["N", 0.263, 0.4779, 0.9136], ["Si", 0.8284, 0.3152, 0.7031], ["N", 0.4531, 0.4616, 0.9606], ["N", 0.8325, 0.8762, 0.9151], ["O", 0.4511, 0.4898, 0.6215], ["O", 0.7326, 0.6442, 0.7219], ["Si", 0.2397, 0.0199, 0.8122], ["Si", 0.4893, 0.1398, 0.6389], ["Al", 0.3104, 0.5105, 0.638], ["N", 0.1813, 0.3822, 0.7332], ["N", 0.1351, 0.937, 0.9125], ["N", 0.2994, 0.6269, 0.9653], ["O", 0.6372, 0.662, 0.6684], ["Si", 0.8299, 0.846, 0.9493], ["N", 0.3318, 0.1541, 0.9599], ["N", 0.149, 0.3062, 0.8575], ["O", 0.9649, 0.4658, 0.6206], ["Si", 0.5404, 0.7584, 0.7948], ["O", 0.3877, 0.9849, 0.6588], ["Si", 0.4977, 0.2585, 0.7001], ["N", 0.8434, 0.17, 0.7142], ["N", 0.1783, 0.8366, 0.9645], ["O", 0.3223, 0.6553, 0.6192], ["Si", 0.4812, 0.8253, 0.85], ["N", 0.6857, 0.8598, 0.9635], ["Si", 0.703, 0.0035, 0.704], ["O", 0.0555, 0.5212, 0.7662], ["Si", 0.3063, 0.4826, 0.9488], ["Si", 0.7606, 0.7633, 0.6438], ["Si", 0.049, 0.4822, 0.7998], ["O", 0.2527, 0.1868, 0.7612], ["N", 0.4323, 0.7792, 0.7681], ["O", 0.0182, 0.4209, 0.8845], ["N", 0.6544, 0.3477, 0.9611], ["O", 0.0069, 0.0419, 0.619], ["O", 0.6471, 0.0715, 0.9245], ["Si", 0.538, 0.094, 0.7339], ["Si", 0.1006, 0.7672, 0.9014], ["O", 0.893, 0.4251, 0.8137], ["Si", 0.2549, 0.1512, 0.7281], ["O", 0.3946, 0.1645, 0.8214], ["O", 0.8384, 0.6763, 0.8188], ["O", 0.2292, 0.5212, 0.6697], ["N", 0.4766, 0.6378, 0.7231], ["Si", 0.4588, 0.3404, 0.822], ["N", 0.627, 0.6153, 0.8855], ["N", 0.1293, 0.1003, 0.8118], ["O", 0.3655, 0.1534, 0.6195], ["O", 0.5446, 0.0778, 0.7681], ["O", 0.8146, 0.6813, 0.6217], ["N", 0.1788, 0.6076, 0.8223], ["O", 0.3392, 0.3885, 0.8101], ["O", 0.7617, 0.454, 0.8678], ["N", 0.999, 0.4682, 0.7076], ["Si", 0.6752, 0.9962, 0.6354], ["N", 0.2174, 0.7134, 0.9159], ["O", 0.5146, 0.2462, 0.667], ["O", 0.4878, 0.9527, 0.9657], ["N", 0.5597, 0.6599, 0.824], ["O", 0.485, 0.4604, 0.753], ["N", 0.0868, 0.0642, 0.7147], ["O", 0.6817, 0.0006, 0.6694], ["Al", 0.0066, 0.0042, 0.8997], ["Si", 0.1139, 0.341, 0.8923], ["Si", 0.2183, 0.8797, 0.6535], ["Si", 0.0125, 0.1798, 0.6357], ["Al", 0.2343, 0.467, 0.8327], ["Si", 0.4844, 0.3243, 0.9462], ["O", 0.1605, 0.9846, 0.6646], ["N", 0.3801, 0.6314, 0.8642], ["Si", 0.0413, 0.0096, 0.6797], ["Si", 0.1196, 0.508, 0.7359], ["O", 0.102, 0.3584, 0.8004], ["O", 0.8163, 0.3245, 0.6684], ["Si", 0.0904, 0.1398, 0.8439], ["O", 0.7374, 0.8783, 0.7134], ["O", 0.1525, 0.332, 0.6204], ["N", 0.0103, 0.993, 0.9627], ["N", 0.5403, 0.3215, 0.9119], ["Al", 0.658, 0.2384, 0.9253], ["Si", 0.1814, 0.9835, 0.9473], ["N", 0.5165, 0.885, 0.8149], ["Si", 0.5793, 0.9161, 0.9414], ["N", 0.2445, 0.6716, 0.7202], ["N", 0.6479, 0.2611, 0.7167], ["Si", 0.8199, 0.3291, 0.6346]]}, "definitions": "The barrier for holes is the channel's valence edge less the insulator's, and that for electrons is the insulator's conduction edge less the channel's. By our own rule, the glass's valence edge passes over one filled level for every 20 anions, which in oxides usually puts it 0.2 to 0.7 eV under the highest, and with nitrogen can put it further. Its conduction edge passes over up to as many empty levels that are spread over fewer than ten atoms.", "run_times": ["r²SCAN and HSE06 on the channel's crystal (8 atoms): 8 s on 16 vCPUs (Intel Xeon).", "melt, quench and vibrations of the glass with PET-MAD, 6 runs (126 atoms): 1,090 to 1,171 s each on 4 vCPUs (Intel Xeon).", "r²SCAN relaxation of the glass in the DFT code, 5 runs (126 atoms): 115 to 308 s each on 16 vCPUs (AMD EPYC, Intel Xeon).", "levels of the glass in the DFT code, once with HSE06 and twice with dielectric-dependent PBE0, 5 runs (126 atoms): 149 to 231 s each on 16 vCPUs (AMD EPYC).", "r²SCAN relaxation of the glass in the DFT code, with no result: 765 s on 16 vCPUs (Intel Xeon).", "melt and quench of the insulator on the channel with PET-MAD, 10 runs (301 atoms): 784 to 2,051 s each on 16 vCPUs (AMD EPYC, Intel Xeon).", "r²SCAN relaxation of the stack in the DFT code, 10 runs (397 atoms): 157 to 640 s each on 16 vCPUs (AMD EPYC, Intel Xeon)."]}